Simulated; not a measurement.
{"formula": "MgHfPd", "space_group": "P4/nmm", "property": "electric field gradients and quadrupole couplings", "method": {"name": "r²SCAN", "program": "our DFT code", "known_error": "In our tests on 74 crystals, 83 quadrupole couplings of various elements lay typically 10% from the measured ones, and within 25% four times in five, though small ones can be far off."}, "notes": ["The gradients are for atoms at rest. Vzz is the tensor's principal value of largest size. A coupling is the size of eQVzz/h, for the isotope's tabulated quadrupole moment Q (Stone, IAEA, INDC(NDS)-0833, 2021).", "Spin–orbit coupling is left out, which can move the gradients at and beside Hf. In our tests it moved some heavy elements' by next to nothing, and Bi's in Bi₂Se₃ by over half.", "The gradient at Pd is what is left of large parts that cancel. In our repeats of gradients over 0.3 × 10²¹ V/m² that passed our other checks, our DFT code's and VASP's sizes differed by over a quarter at 3 of 36 sites of Pd and 12 of 55 of Pt."], "caution": "Some of these results are doubtful; see the notes after them.", "values": {"sites": {"Mg": {"Vzz_1e21_V_per_m2": 0.43, "asymmetry": 0.0, "Vzz_axis": "along c", "isotope": "25Mg", "quadrupole_coupling_size_MHz": 2.09, "highest_NQR_line_MHz": 0.627}, "Hf": {"Vzz_1e21_V_per_m2": 11.5, "asymmetry": 0.0, "isotope": "177Hf", "quadrupole_coupling_size_MHz": 936, "highest_NQR_line_MHz": 201}, "Pd": {"Vzz_1e21_V_per_m2": -3.82, "asymmetry": 0.0, "isotope": "105Pd", "quadrupole_coupling_size_MHz": 61.0, "highest_NQR_line_MHz": 18.3}}}, "structure": {"origin_choice": 2, "cell": {"a": 3.289, "c": 10.219}, "sites": [["Mg", "2c", 0.25, 0.25, 0.0963], ["Hf", "2c", 0.25, 0.25, 0.4034], ["Pd", "2c", 0.25, 0.25, 0.7578]], "relaxed_in": "r²SCAN", "starting_structure": "a calculated one from the Alexandria database"}, "ground_state": {"method": "r²SCAN", "program": "our DFT code", "energy_above_hull_meV_per_atom": 0, "magnetic_order": "none"}, "notes_on_the_results": {"notes": ["At Hf and Pd, a coarser mesh of k-points may change the gradient by up to a quarter, or by 0.04 × 10²¹ V/m² where it is small."]}, "run_times": {"this_property": ["Our DFT code, r²SCAN single point with electric field gradients (6 atoms, 3,528 k-points): 12 s on 16 vCPUs (AMD EPYC).", "Our DFT code, r²SCAN single point with electric field gradients (6 atoms, 1,800 k-points): 24 s on 4 vCPUs (AMD EPYC).", "Together these used 4.8 vCPU-minutes."]}}